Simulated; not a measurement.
{"formula": "Rb2(SH)Br", "space_group": "P2_1/m", "property": "effective masses", "method": {"name": "r²SCAN+rVV10 without spin–orbit coupling or phonons, as the bare bands' conductivity masses, averaged over each edge's carriers at 300 K", "program": "The DFT code and BoltzTraP2 26.3.1", "known_error": "We have no test on bands as narrow as its holes', whose masses depend strongly on the functional, and whose real carriers often hop as small polarons, while in our tests the electrons' masses of 12 semiconductors were 8% off HSE06's."}, "notes": ["A carrier's mass is the harmonic mean over directions.", "The distance to the next band is the least at one k-point, among the states within 0.1 eV of the edge.", "The remaining notes are on the crystal's structure and ground state.", "The gap in r²SCAN+rVV10 is typically 20 to 30% too narrow, by our tests."], "values": {"electron_mass_mₑ": 0.4, "electron_masses_by_direction_mₑ": {"at 17° from a": 0.39, "along b": 0.4, "at 17° from the normal to the ab plane": 0.41}, "electron_density_of_states_mass_mₑ": 0.39, "effective_density_of_conduction_states_at_300_K_per_cm3": 6.1e+18, "conduction_bottom_at": "Γ", "distance_to_the_next_conduction_band_eV": 0.73, "hole_mass_mₑ": 6.0, "hole_masses_by_direction_mₑ": {"along b": 2.8, "at 20° from the normal to the bc plane": 12, "at 20° from c": 18}, "hole_density_of_states_mass_mₑ": 5.4, "effective_density_of_valence_states_at_300_K_per_cm3": 3.1e+20, "valence_top_at": "Γ", "distance_to_the_next_valence_band_eV": 0.02}, "structure": {"cell": {"a": 6.83, "b": 5.034, "c": 9.215, "beta": 98.22}, "sites": [["Rb", "2e", 0.2207, 0.25, 0.3755], ["Rb", "2e", 0.2644, 0.25, 0.8928], ["H", "2e", 0.6302, 0.25, 0.7465], ["S", "2e", 0.7655, 0.25, 0.868], ["Br", "2e", 0.7208, 0.25, 0.367]], "relaxed_in": "r²SCAN+rVV10", "starting_structure": "a calculated one from the Alexandria database"}, "ground_state": {"method": "r²SCAN+rVV10", "program": "dft", "energy_above_hull_meV_per_atom": 14, "magnetic_order": "none"}, "run_times": {"this_property": ["r²SCAN+rVV10 single point with band energies, 6 runs (10 atoms, 36 k-points): from 5 s (bands at 48 k-points) to 11 s (bands at 320 k-points) on 16 vCPUs (AMD EPYC), summing to 50 s.", "BoltzTraP2, band interpolation and Boltzmann transport (10 atoms, 5 bands, 478 irreducible k-points): 16 s on 4 vCPUs (Intel Xeon).", "Together these used 14 vCPU-minutes."]}}